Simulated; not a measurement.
{"title": "A matched pair for the selective deposition of Ru: Ru(cymene)(chd), with no inhibitor, on Pt(111) and on SiO₂", "precursor": "Ru(cymene)(chd) [(1,3-cyclohexadiene)(p-cymene)ruthenium]", "co-reactant": "H₂ [hydrogen]", "series": ["Selective deposition: Ru(cymene)(chd) [(1,3-cyclohexadiene)(p-cymene)ruthenium], with no inhibitor, on two surfaces. The first is each member in turn, and the second is amorphous SiO₂ with 4.1 OH per nm²", "Selective deposition: each precursor, with no inhibitor, on two surfaces. The first is bare Pt(111), and the second is amorphous SiO₂ with 4.1 OH per nm²"], "method": "Plane-wave PAW DFT, on periodic slabs. Learned potentials quenched any glass and proposed the poses and paths, and r²SCAN+rVV10 refined the lowest, so it gives the structures, bond lengths and charges. The other functionals' energies are single points on those structures, with hybrids only where the slab has a gap. A lower pose or path may exist, and only a few sorts of first reaction were searched.", "known_errors": "Such calculations failed our test of whether they predict a measured selectivity. A kinetic rule, which we fixed beforehand, turned their energies into a call of growth on one surface, on the other, or with no selectivity. It was right for 22 of 50 published cases (44%), where always saying “no selectivity” is right for 25. Of the 25 selective cases it got 6 and had 3 backwards, and it called 9 of the other 25 selective. Where all the functionals agreed it was right for 19 of 38. On 24 further cases it got 11, as does that same guess. This tests the slabs, the energies and that rule together, and says nothing of any one energy's accuracy. The simpler comparisons of rates that are given here weren't tested themselves, and neither they nor the methods' agreement should be read as a forecast of whether or where a film grows. Each surface is one small, ideal patch, which is taken to stay as it is. A rate is that of the most reactive site that was found, however scarce, so a face with few such sites can seem as reactive as one with many. Steps, grain boundaries, dirt, later reactions, the precursor's decomposition in the gas and the growth of nuclei are left out, so a ratio of first steps' rates isn't a film's selectivity. This method's transition states missed our check against measurements: r²SCAN+rVV10 put 18 of 19, mostly of small molecules on silicon and metals, lower against the gas than experiments do, and was off by 0.38 eV on average (76% of their mean size, or 3.7 decades in a rate at 250 °C), and rev-vdW-DF2 by 0.30 eV (59%). A second check judged r²SCAN+rVV10's mean errors by pass marks that we fixed beforehand. Its measurements are mostly of small molecules, and its desorptions mostly of weakly bound ones, near 200 K. The 55 free-energy barriers to desorption from metals were 22% off, mostly too high, which passes, but is no better than guessing one value for all (rev-vdW-DF2 was 30% off, mostly too low, and misses). Without Au and Ag r²SCAN+rVV10's error is 32%, which would miss. The 31 on bare oxides and graphite were 18% off, which passes (rev-vdW-DF2 was 29% off, and misses). The 20 prefactors of desorption were 1.5 decades off, mostly too high, which only just passes, but is no better than guessing one value for all. The 16 free-energy barriers to a first reaction on metals were 26% off, mostly too low, which misses (rev-vdW-DF2 was 26% off, mostly too low, and misses). The 14 free-energy barriers to a layer's decomposition on metals were 51% off, mostly too high, which misses, and is no better than guessing one value for all (rev-vdW-DF2 was 50% off, and misses). The worst was four times too high, in a perfect layer that left its fragments no free site, and 3 more layers gave no value. The 10 chances that a precursor reacts at a collision were 4.2 decades off, too high in 8, which misses, and is no better than guessing one value for all (rev-vdW-DF2 was 4.0 decades off, too high in 8, and misses). About half of those references are our estimates from the dose that saturates a face, whereas the calculation is for its best site. The 12 chances that H₂ or CH₄ reacts at a collision with a metal were 1.6 decades off, too high in 12, which passes (rev-vdW-DF2 was 1.0 decades off, too high in 10, and passes). The 43 full layers' densities were 27% off, which misses. On metals the outcome was right for 42 of 43 molecules that react on heating, and 18 of 27 that leave whole, which misses. Another 5 of its slowest cases hadn't ended. No rate was checked for a precursor of Mo, Ru or Hf, on a native oxide, or for any precursor on a layer. The SiO₂ slab isn't in its lowest form. The values here count from the slab as it was prepared, unless they say otherwise.", "definitions": "Energies are electronic ones, in eV, with no zero-point term. A binding energy, a top and a reaction energy count from the surface and the molecule apart, and are negative where they lie lower. A reaction's top is its highest saddle, or what stands in for one, and its products may lie higher still. Its barrier is that top above the whole molecule's bound state, as it's given. No barrier was searched between that state and the gas or a path's start, so the desorption barrier is taken as the binding's size. A reaction's values are those of the site where its path was followed, and its product may lie lower at another. A table of the fastest reaction's rates takes each method's own fastest at each temperature. A star marks what is bound to the surface, and ·H a molecule or ligand that has taken up a hydrogen.", "rates": {"about": "Rates are by transition-state theory, from each named method's energies on r²SCAN+rVV10's structures, with a value for each temperature. The spread is the range of the methods' logarithms. rev-vdW-DF2 and optB88-vdW are close kin, so their agreement shows little. Gases are ideal, with their translation, rigid rotation, symmetry number and spin. Calculated vibrations are r²SCAN+rVV10's harmonic ones, of the whole molecule and of the surface's light atoms that it engages. A small imaginary one counts as real, and any under 50 cm⁻¹ is raised to that. Estimated vibrations come from a rule of ours, which turns a gas's rigid motions into soft vibrations and is fitted to calculated ones, so their prefactors are only typical ones. On 919 calculated states, most of them outside that fit, it misses the free energy's thermal part by 12% on average (about 13-fold in a rate at 280 °C), and by far more with bulky ligands, so it's shifted to match a like calculated state where there is one. Where H₂ meets a precursor's fragment, the estimate for a top or an added product is instead the median of the like calculated ones, which misses those by 7% on average. Every site is taken to cover 0.2 nm², to match the calculated one, to ignore its neighbours and to trap each molecule that strikes it while it's empty. Desorption follows from that by detailed balance. “At once” marks a constant over kT/h, about 10¹³ s⁻¹, where this theory fails and no spread is given. A reaction's rate is how fast an unreacted site is converted for good, if that were its only reaction. A product can fall back until its by-product leaves, or until a further step uses it up, which is assumed to take a second. Only the time that a site spends unreacted is counted, so a rate can exceed that step's. A reaction with no barrier, whose product lies below the bound molecule, is taken straight from the gas, with no wait as that molecule, so its rate is an upper limit. An H atom that splits off an arriving molecule on a metal is assumed not to return. The rate includes the wait for a molecule, so it can't exceed the collisions, and methods that all reach that limit may still differ on the barrier. Tunnelling, other conformers and a weakly bound molecule's free gliding are left out, so the spread isn't the whole error. These are single steps on an ideal face, and not rates of growth.", "celsius": [150, 250, 350], "pressures_Pa": {"precursor": 10, "co-reactant": 100}}, "surfaces": {"Pt(111)": {"is": "bare Pt(111)", "work_function_eV": {"r²SCAN+rVV10": 5.82}}, "SiO₂": {"is": "amorphous SiO₂ with 4.1 OH per nm²", "note": "This is one patch of 1.5 nm² of one glass, whose sites differ from each other and from other patches'. It has strained small rings, and hollows about 5 Å deep.", "slab's_band_edges_from_the_vacuum_eV": {"r²SCAN+rVV10": {"highest_filled": -8.15, "lowest_empty": -1.93}, "HSE06-D3(BJ)": {"highest_filled": -9.09, "lowest_empty": -1.75}}}}, "precursor_on_the_clean_surfaces": {"Pt(111)": {"doubts": ["Some of these results are doubtful; see the notes after them."], "whole_molecule": {"held_by": "3 bonds between its Ru and the face's Pt and 4 bonds between its C and the face's Pt", "shortest_distances_Å": {"its Ru to the face's Pt": 2.58, "its C to the face's Pt": 2.12}, "its_most_stretched_bond": "Ru–C, by 89%", "bader_charge_of_the_bound_molecule_e": 0.54, "binding_energy_eV": {"r²SCAN+rVV10": -3.45, "optB88-vdW": -2.83}, "vibrations": "calculated", "desorption": {"log10_prefactor_per_second_at_250_C": 20.4, "log10_rate_constant_per_second": {"r²SCAN+rVV10": [-21.2, -13.2, -7.9], "rev-vdW-DF2": [-12.2, -6.0, -1.7], "optB88-vdW": [-13.8, -7.2, -2.8], "spread": [9.0, 7.2, 6.2]}}}, "fastest_reaction_by_r²SCAN+rVV10_at_250_C": {"equation": "Ru(cymene)(chd) → C₁₆H₂₁Ru* + H*, by C–H scission", "doubts": ["Some of these results are doubtful; see the notes after them."], "sort": "scission of one of its C–H bonds", "lengths_at_its_top_Å": {"C–H, parting": 1.38}, "bader_charge_of_the_gas's_atoms_at_its_end_e": 0.4, "barrier_eV": {"rev-vdW-DF2": 0.92, "optB88-vdW": 1.08}, "reaction_energy_eV": {"r²SCAN+rVV10": -3.68, "rev-vdW-DF2": -2.86, "optB88-vdW": -2.92, "spread": "0.82 eV (22%)"}, "vibrations": "calculated", "log10_prefactor_per_second_at_250_C": 12.6, "notes_on_the_results": {"doubts": ["By r²SCAN+rVV10 at 250 °C its H could return within a second, so its rate holds only if that H is carried off.", "On its path the molecule comes near its periodic image, so the values include that contact.", "Its reaction energy is that of a lower form of the product, to which no way was calculated."]}}, "other_reactions": [{"equation": "Ru(cymene)(chd) → Ru(chd)* + cymene*", "doubts": ["Some of these results are doubtful; see the notes after them."], "r²SCAN+rVV10": {"reaction_energy_eV": -3.7}, "notes_on_the_results": {"doubts": ["Its top is a constrained structure, and no saddle.", "At 250 °C its product mostly falls back.", "On its path the molecule comes near its periodic image, so the values include that contact."]}}], "notes_on_the_results": {"doubts": ["The bound molecule comes within 2.1 Å of its periodic image, so its energy includes that contact.", "The bound molecule has a bond far longer than in the gas (Ru–C, by 89%), so it's only loosely called whole. Its binding, and the barriers that count from it, are those of a molecule that has already opened or partly come apart.", "The program warned of the electronic state or energy of the bound molecule (unconfirmed nonmagnetic state)."]}}, "SiO₂": {"cell": "1.45 nm², 101 atoms before the gas, 1×1 k-points and 540 eV", "whole_molecule": {"held_by": "no bond or hydrogen bond, going by distances", "shortest_distances_Å": {"its Ru to the face's H": 2.72}, "its_most_stretched_bond": "Ru–C, by 3%", "bader_charge_of_the_bound_molecule_e": 0.1, "binding_energy_eV": {"r²SCAN+rVV10": -1.28, "rev-vdW-DF2": -1.12, "optB88-vdW": -1.56, "HSE06-D3(BJ)": -1.37, "ωB97M-V": -1.41, "spread": "0.44 eV (34%)"}, "vibrations": "calculated", "desorption": {"log10_prefactor_per_second_at_250_C": 19.0, "log10_rate_constant_per_second": {"r²SCAN+rVV10": [5.4, 8.0, 9.8], "rev-vdW-DF2": [7.2, 9.5, 11.0], "optB88-vdW": [2.0, 5.2, 7.4], "HSE06-D3(BJ)": [4.3, 7.1, 9.0], "ωB97M-V": [3.8, 6.8, 8.7], "spread": [5.2, 4.3, 3.6]}}}, "fastest_reaction_by_r²SCAN+rVV10_at_250_C": {"equation": "O–H* + Ru(cymene)(chd) → O–Ru(cymene)(chd·H)*", "doubts": ["Some of these results are doubtful; see the notes after them."], "sort": "addition of the face's O–H to its chd ligand and its Ru", "lengths_at_its_top_Å": {"O–H, parting": 2.16, "H–C, forming": 1.1, "Ru–O, forming": 3.05}, "bader_charge_of_the_gas's_atoms_at_its_end_e": 0.79, "barrier_eV": {"r²SCAN+rVV10": 0.64, "rev-vdW-DF2": 0.65, "optB88-vdW": 0.58, "HSE06-D3(BJ)": 0.71, "ωB97M-V": 0.65, "spread": "0.13 eV (20%)"}, "reaction_energy_eV": {"r²SCAN+rVV10": -1.26, "rev-vdW-DF2": -1.03, "optB88-vdW": -1.51, "HSE06-D3(BJ)": -1.16, "ωB97M-V": -1.32, "spread": "0.48 eV (38%)"}, "vibrations": "calculated", "log10_prefactor_per_second_at_250_C": 12.0, "notes_on_the_results": {"doubts": ["By r²SCAN+rVV10 at 250 °C its product mostly falls back, so its rate rests on the assumed further step, and would be higher if that is quicker.", "Its saddle is very loose, or another motion's."]}}, "other_reactions": [{"equation": "O–H* + Ru(cymene)(chd) → O–Ru(chd)(cymene·H)*", "doubts": ["Some of these results are doubtful; see the notes after them."], "r²SCAN+rVV10": {"reaction_energy_eV": -0.98}, "notes_on_the_results": {"doubts": ["At 250 °C its product mostly falls back.", "A path with a saddle 0.20 eV lower was passed over, for its poorer product or its other stages.", "Its reaction energy is that of a lower form of the product, to which no way was calculated."]}}, {"equation": "Ru(cymene)(chd) → Ru(cymene)* + chd, with further changes of bonds", "doubts": ["Some of these results are doubtful; see the notes after them."], "notes_on_the_results": {"doubts": ["Its saddle is very loose, or another motion's.", "Bonds other than its own changed too, and the energies include that."]}}]}}, "co_reactant_on_the_clean_surface": {"Pt(111)": {"doubts": ["Some of these results are doubtful; see the notes after them."], "whole_molecule": {"held_by": "no bond or hydrogen bond, going by distances", "shortest_distances_Å": {"its H to the face's Pt": 2.55}, "bader_charge_of_the_bound_molecule_e": -0.01, "binding_energy_eV": {"r²SCAN+rVV10": -0.08, "rev-vdW-DF2": -0.05, "optB88-vdW": -0.07, "spread": "0.03 eV"}, "vibrations": "calculated", "desorption": {"log10_prefactor_per_second_at_250_C": 11.1, "log10_rate_constant_per_second": {"r²SCAN+rVV10": [11.1, 11.1, 11.1], "rev-vdW-DF2": [11.4, 11.4, 11.3], "optB88-vdW": [11.2, 11.2, 11.2], "spread": [0.3, 0.3, 0.2]}}}, "fastest_reaction_by_r²SCAN+rVV10_at_250_C": {"equation": "H₂ → H* + H* (one of its paths)", "doubts": ["Some of these results are doubtful; see the notes after them."], "sort": "a reaction in which its H–H bond parts", "bader_charge_of_the_gas's_atoms_at_its_end_e": -0.01, "reaction_energy_eV": {"r²SCAN+rVV10": -1.05, "rev-vdW-DF2": -0.78, "optB88-vdW": -0.69, "spread": "0.36 eV (34%)"}, "vibrations": "calculated", "notes_on_the_results": {"doubts": ["No barrier was found on the path to its product. By r²SCAN+rVV10 at 250 °C its H could return within a second, so its rate holds only if that H is carried off."]}}, "log10_rate_of_the_fastest_reaction_per_site_per_second": {"r²SCAN+rVV10": [6.3, 6.2, 6.2], "rev-vdW-DF2": [6.3, 6.2, 6.2], "optB88-vdW": [6.3, 6.2, 6.2], "spread": [0.0, 0.0, 0.0]}, "other_reactions": [{"equation": "H₂ → H* + H* (one of its paths)", "doubts": ["Some of these results are doubtful; see the notes after them."], "r²SCAN+rVV10": {"top_eV": -0.06, "reaction_energy_eV": -1.05}, "notes_on_the_results": {"doubts": ["Its saddle is very loose, or another motion's."]}}], "notes_on_the_results": {"doubts": ["The program warned of the electronic state or energy of the bound molecule (unconfirmed nonmagnetic state)."]}}}, "comparison": {"about": "These are calculated steps on ideal slabs, and no forecast of whether or where a film grows, even where the methods agree. A rule that we built on such steps called 22 of 50 published cases of selective deposition rightly (44%), where always saying “no selectivity” gets 25. What follows comes from the same states as the rates above. The precursor's uptake is how often an empty site gains it for at least a second. Where the bound molecule stays that long, every collision is assumed to count, less any that a calculated saddle before that state turns back. Otherwise it's the collisions times the chance of its likeliest reaction that leaves its central atom there. It has a range where a product can fall back or carry that atom off, or where the whole molecule, if it ignored its neighbours, would fill most sites but leaves within a second, as the further step that uses that state up takes a second or no time. Where r²SCAN+rVV10 has a by-product leave within that second, its calculated exit is the further step, and gives no range.", "log10_of_the_precursor's_uptake_on_Pt(111)_over_that_on_SiO₂": {"r²SCAN+rVV10": ["1.3 to 7.1", "2.3 to 9.6", "3.1 to 9.4"], "rev-vdW-DF2": ["3.1 to 9.8", "3.9 to 11.0", "4.4 to 10.2"], "optB88-vdW": ["0.0 to 4.1", "0.0 to 6.6", "0.4 to 6.4"], "spread": [5.7, 4.4, 4.0]}, "at_250_C": "By r²SCAN+rVV10, on Pt(111) the precursor binds by 3.5 eV and stays, and is assumed to be taken up at every collision, which is an upper limit, as any barrier on its way in is left out. On Pt(111) its bound state already has a bond far longer than in the gas, and so is partly reacted. On SiO₂ the precursor is taken up by reacting (O–H* + Ru(cymene)(chd) → O–Ru(cymene)(chd·H)*), at about 10^-5 s⁻¹, or at about 10^2 s⁻¹ if that product, which can fall back, is used up at once. On SiO₂ that reaction may have an easier way than the one that is given, so the rate may be too low. Its calculated uptake is at least tenfold faster on Pt(111) by r²SCAN+rVV10 and rev-vdW-DF2, but left undecided between the two by optB88-vdW."}, "run_times": {"about": "Measured hours of all the calculations that this pair draws on, most of which other records share. A card is a GPU.", "programs": ["dft", "dft", "PET-MAD-S 1.6.0", "dft-python", "simple-dftd3 1.7"], "r²SCAN+rVV10": {"core_hours": 2612.27}, "rev-vdW-DF2": {"core_hours": 61.83}, "optB88-vdW": {"core_hours": 62.57}, "HSE06-D3(BJ)": {"core_hours": 36.95, "card_hours": 0.09}, "ωB97M-V": {"core_hours": 254.81, "card_hours": 0.21}, "searches, and other runs": {"core_hours": 513.59, "card_hours": 0.32}}}